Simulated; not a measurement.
{"material": "amorphous Zr₀.₇Ti₀.₃O₁.₇₁N₀.₁₉ on 4H-SiC", "family": "amorphous insulators on GaN and silicon carbide", "design": {"channel": "4H-SiC", "host": "Zr", "guest": "Ti", "share": 0.3, "nitrogen": 0.1}, "what": "one periodic stack of amorphous Zr₀.₇Ti₀.₃O₁.₇₁N₀.₁₉ and 4H-SiC(0001), with two interfaces", "formula": "Ti10Zr23C120H24N8O66Si120", "method": "Quenched from the melt with the learned potential PET-MAD, and partly relaxed in r²SCAN with the channel's inner planes held. The barriers use this stack's line-up, HSE06 edges for the channel, and dielectric-dependent PBE0 edges for the vibrating glass. The channel is two mirrored halves, whose backs are capped with hydrogen and face each other across a gap.", "check_against_measurements": {"summary": "Barriers for holes were compared with 18 photoemission values from three groups, mostly of simple oxides on GaN. A change of insulator within one group's values was 0.63 eV off, against 1.03 eV for predicting no change, but among the metal oxides alone it was hardly better than predicting no change. Barriers for electrons failed the same check (1.6 eV off, no better than no change), and oxynitrides, the interface's own dipole and the other properties are unchecked.", "properties": {"barrier for holes": {"bar": "missed, with an error in a change of 0.63 eV, where 0.5 was allowed and predicting no change gives 1.03", "least_change_taken_as_resolved": "0.65 eV"}}, "failed": {"barrier for electrons": "an error in a change of 1.63 eV, against a bar of 0.50 and 1.60 for predicting no change"}}, "known_limit": "Against 12 measured cases on GaN and SiC, ten of this method's conduction edges were within about 0.8 eV, as often high as low. MgO's was about 3 eV too low, and that of an oxide of Al and Ti 1.5 eV too high. So a change in the barrier for electrons between insulators was no better than predicting none.", "caveats": ["By our own rule, a cell is partly crystallised if its cations' strongest Bragg peak is over half a perfect crystal's. Glassy ones have 0.15 to 0.4 of it, and some lie between.", "The hybrid's gaps of these glasses can miss those of real films by about 2 eV either way. Silica's is 9.9 eV against a measured 8.9 (Afanas'ev and Stesmans, 2000), and MgO's barriers on GaN are 2.3 eV for holes and 0.1 for electrons, against a measured 1.2 and 2.8 (Supardan and colleagues, 2019)."], "quench_ps": 13.8, "partly_crystallised": false, "strongest_bragg_peak_of_the_cations": 0.284, "barriers_ev": {"electrons": -0.09, "holes": 1.41}, "r2scan_gap_at_one_k_point_ev": 2.035, "largest_force_left_ev_angstrom": 0.124, "structure_from_learned_potential": {"lattice_angstrom": [[9.228, 5.328, 0.0], [-9.228, 5.328, 0.0], [0.0, 0.0, 43.704]], "sites_fractional": [["Si", 0.9961, 0.493, 0.6267], ["Si", 0.1655, 0.8298, 0.6273], ["Si", 0.9982, 0.9973, 0.6265], ["Si", 0.1623, 0.3275, 0.6256], ["Si", 0.3319, 0.6607, 0.6275], ["Si", 0.3271, 0.1651, 0.6286], ["Si", 0.5008, 0.4983, 0.6277], ["Si", 0.6653, 0.833, 0.6272], ["Si", 0.4982, 0.998, 0.627], ["Si", 0.663, 0.3306, 0.6275], ["Si", 0.8356, 0.6658, 0.6289], ["Si", 0.8295, 0.1627, 0.6256], ["C", 0.1647, 0.6617, 0.6132], ["C", 0.3318, 0.9991, 0.6137], ["C", 0.1637, 0.1627, 0.6119], ["C", 0.3325, 0.4955, 0.6128], ["C", 0.4977, 0.8308, 0.6131], ["C", 0.497, 0.3305, 0.6133], ["C", 0.6676, 0.6665, 0.6136], ["C", 0.8314, 0.9975, 0.6123], ["C", 0.6636, 0.1649, 0.6124], ["C", 0.831, 0.4973, 0.6132], ["C", 0.9997, 0.8312, 0.6128], ["C", 0.9967, 0.3294, 0.6119], ["Si", 0.1662, 0.6657, 0.5698], ["Si", 0.333, 0.0001, 0.57], ["Si", 0.1665, 0.1658, 0.5692], ["Si", 0.3335, 0.4992, 0.5696], ["Si", 0.4995, 0.8329, 0.5696], ["Si", 0.4992, 0.3328, 0.5699], ["Si", 0.6671, 0.6667, 0.57], ["Si", 0.833, 0.9994, 0.5692], ["Si", 0.6659, 0.1666, 0.5693], ["Si", 0.8328, 0.4998, 0.5698], ["Si", 0.9998, 0.8328, 0.5697], ["Si", 0.9994, 0.3328, 0.569], ["C", 0.1667, 0.5, 0.5552], ["C", 0.3333, 0.8333, 0.5552], ["C", 0.1667, 1.0, 0.5552], ["C", 0.3333, 0.3333, 0.5552], ["C", 0.5, 0.6667, 0.5552], ["C", 0.5, 0.1667, 0.5552], ["C", 0.6667, 0.5, 0.5552], ["C", 0.8333, 0.8333, 0.5552], ["C", 0.6667, 1.0, 0.5552], ["C", 0.8333, 0.3333, 0.5552], ["C", 0.0, 0.6667, 0.5552], ["C", 0.0, 0.1667, 0.5552], ["Si", 0.1667, 0.5, 0.5118], ["Si", 0.3333, 0.8333, 0.5118], ["Si", 0.1667, 1.0, 0.5118], ["Si", 0.3333, 0.3333, 0.5118], ["Si", 0.5, 0.6667, 0.5118], ["Si", 0.5, 0.1667, 0.5118], ["Si", 0.6667, 0.5, 0.5118], ["Si", 0.8333, 0.8333, 0.5118], ["Si", 0.6667, 1.0, 0.5118], ["Si", 0.8333, 0.3333, 0.5118], ["Si", 0.0, 0.6667, 0.5118], ["Si", 0.0, 0.1667, 0.5118], ["C", 0.1667, 0.6667, 0.4974], ["C", 0.3333, 0.0, 0.4974], ["C", 0.1667, 0.1667, 0.4974], ["C", 0.3333, 0.5, 0.4974], ["C", 0.5, 0.8333, 0.4974], ["C", 0.5, 0.3333, 0.4974], ["C", 0.6667, 0.6667, 0.4974], ["C", 0.8333, 0.0, 0.4974], ["C", 0.6667, 0.1667, 0.4974], ["C", 0.8333, 0.5, 0.4974], ["C", 0.0, 0.8333, 0.4974], ["C", 0.0, 0.3333, 0.4974], ["Si", 0.1667, 0.6667, 0.4542], ["Si", 0.3333, 0.0, 0.4542], ["Si", 0.1667, 0.1667, 0.4542], ["Si", 0.3333, 0.5, 0.4542], ["Si", 0.5, 0.8333, 0.4542], ["Si", 0.5, 0.3333, 0.4542], ["Si", 0.6667, 0.6667, 0.4542], ["Si", 0.8333, 0.0, 0.4542], ["Si", 0.6667, 0.1667, 0.4542], ["Si", 0.8333, 0.5, 0.4542], ["Si", 0.0, 0.8333, 0.4542], ["Si", 0.0, 0.3333, 0.4542], ["C", 1.0, 0.5, 0.4399], ["C", 0.1667, 0.8333, 0.4399], ["C", 0.0, 0.0, 0.4399], ["C", 0.1667, 0.3333, 0.4399], ["C", 0.3333, 0.6667, 0.4399], ["C", 0.3333, 0.1667, 0.4399], ["C", 0.5, 0.5, 0.4399], ["C", 0.6667, 0.8333, 0.4399], ["C", 0.5, 1.0, 0.4399], ["C", 0.6667, 0.3333, 0.4399], ["C", 0.8333, 0.6667, 0.4399], ["C", 0.8333, 0.1667, 0.4399], ["Si", 1.0, 0.5, 0.3966], ["Si", 0.1667, 0.8333, 0.3966], ["Si", 0.0, 0.0, 0.3966], ["Si", 0.1667, 0.3333, 0.3966], ["Si", 0.3333, 0.6667, 0.3966], ["Si", 0.3333, 0.1667, 0.3966], ["Si", 0.5, 0.5, 0.3966], ["Si", 0.6667, 0.8333, 0.3966], ["Si", 0.5, 1.0, 0.3966], ["Si", 0.6667, 0.3333, 0.3966], ["Si", 0.8333, 0.6667, 0.3966], ["Si", 0.8333, 0.1667, 0.3966], ["C", 0.1667, 0.6667, 0.3822], ["C", 0.3333, 0.0, 0.3822], ["C", 0.1667, 0.1667, 0.3822], ["C", 0.3333, 0.5, 0.3822], ["C", 0.5, 0.8333, 0.3822], ["C", 0.5, 0.3333, 0.3822], ["C", 0.6667, 0.6667, 0.3822], ["C", 0.8333, 0.0, 0.3822], ["C", 0.6667, 0.1667, 0.3822], ["C", 0.8333, 0.5, 0.3822], ["C", 0.0, 0.8333, 0.3822], ["C", 0.0, 0.3333, 0.3822], ["H", 0.1667, 0.6667, 0.3577], ["H", 0.3333, 0.0, 0.3577], ["H", 0.1667, 0.1667, 0.3577], ["H", 0.3333, 0.5, 0.3577], ["H", 0.5, 0.8333, 0.3577], ["H", 0.5, 0.3333, 0.3577], ["H", 0.6667, 0.6667, 0.3577], ["H", 0.8333, 0.0, 0.3577], ["H", 0.6667, 0.1667, 0.3577], ["H", 0.8333, 0.5, 0.3577], ["H", 0.0, 0.8333, 0.3577], ["H", 0.0, 0.3333, 0.3577], ["Si", 0.9967, 0.5037, 0.0006], ["Si", 0.1683, 0.842, 0.0008], ["Si", 0.0028, 0.0075, 0.9996], ["Si", 0.1651, 0.3447, 0.9983], ["Si", 0.3331, 0.6724, 0.9995], ["Si", 0.3335, 0.172, 0.0011], ["Si", 0.5005, 0.5032, 0.9979], ["Si", 0.6693, 0.8396, 0.9984], ["Si", 0.4968, 0.0033, 0.9998], ["Si", 0.6669, 0.3376, 0.0007], ["Si", 0.8376, 0.6743, 0.0015], ["Si", 0.8299, 0.1694, 0.9987], ["C", 0.1657, 0.6709, 0.014], ["C", 0.3343, 0.0057, 0.0152], ["C", 0.1669, 0.1757, 0.0133], ["C", 0.3349, 0.5057, 0.0131], ["C", 0.5003, 0.8372, 0.0134], ["C", 0.5003, 0.3382, 0.014], ["C", 0.6667, 0.6704, 0.0131], ["C", 0.835, 0.0051, 0.0137], ["C", 0.6644, 0.1689, 0.0141], ["C", 0.8333, 0.505, 0.015], ["C", 0.0023, 0.8412, 0.0149], ["C", 0.9968, 0.3366, 0.0137], ["Si", 0.1666, 0.6673, 0.0575], ["Si", 0.3339, 0.001, 0.058], ["Si", 0.1663, 0.1686, 0.0572], ["Si", 0.3338, 0.5009, 0.057], ["Si", 0.5002, 0.8338, 0.0571], ["Si", 0.5001, 0.3344, 0.0575], ["Si", 0.6662, 0.6672, 0.0571], ["Si", 0.8336, 0.0009, 0.0571], ["Si", 0.6662, 0.1666, 0.0574], ["Si", 0.8335, 0.5007, 0.058], ["Si", 0.0004, 0.8349, 0.0579], ["Si", 0.9993, 0.3334, 0.0573], ["C", 0.1667, 0.5, 0.0719], ["C", 0.3333, 0.8333, 0.0719], ["C", 0.1667, 1.0, 0.0719], ["C", 0.3333, 0.3333, 0.0719], ["C", 0.5, 0.6667, 0.0719], ["C", 0.5, 0.1667, 0.0719], ["C", 0.6667, 0.5, 0.0719], ["C", 0.8333, 0.8333, 0.0719], ["C", 0.6667, 1.0, 0.0719], ["C", 0.8333, 0.3333, 0.0719], ["C", 0.0, 0.6667, 0.0719], ["C", 0.0, 0.1667, 0.0719], ["Si", 0.1667, 0.5, 0.1152], ["Si", 0.3333, 0.8333, 0.1152], ["Si", 0.1667, 1.0, 0.1152], ["Si", 0.3333, 0.3333, 0.1152], ["Si", 0.5, 0.6667, 0.1152], ["Si", 0.5, 0.1667, 0.1152], ["Si", 0.6667, 0.5, 0.1152], ["Si", 0.8333, 0.8333, 0.1152], ["Si", 0.6667, 1.0, 0.1152], ["Si", 0.8333, 0.3333, 0.1152], ["Si", 0.0, 0.6667, 0.1152], ["Si", 0.0, 0.1667, 0.1152], ["C", 0.1667, 0.6667, 0.1297], ["C", 0.3333, 0.0, 0.1297], ["C", 0.1667, 0.1667, 0.1297], ["C", 0.3333, 0.5, 0.1297], ["C", 0.5, 0.8333, 0.1297], ["C", 0.5, 0.3333, 0.1297], ["C", 0.6667, 0.6667, 0.1297], ["C", 0.8333, 0.0, 0.1297], ["C", 0.6667, 0.1667, 0.1297], ["C", 0.8333, 0.5, 0.1297], ["C", 0.0, 0.8333, 0.1297], ["C", 0.0, 0.3333, 0.1297], ["Si", 0.1667, 0.6667, 0.1728], ["Si", 0.3333, 0.0, 0.1728], ["Si", 0.1667, 0.1667, 0.1728], ["Si", 0.3333, 0.5, 0.1728], ["Si", 0.5, 0.8333, 0.1728], ["Si", 0.5, 0.3333, 0.1728], ["Si", 0.6667, 0.6667, 0.1728], ["Si", 0.8333, 0.0, 0.1728], ["Si", 0.6667, 0.1667, 0.1728], ["Si", 0.8333, 0.5, 0.1728], ["Si", 0.0, 0.8333, 0.1728], ["Si", 0.0, 0.3333, 0.1728], ["C", 1.0, 0.5, 0.1871], ["C", 0.1667, 0.8333, 0.1871], ["C", 0.0, 0.0, 0.1871], ["C", 0.1667, 0.3333, 0.1871], ["C", 0.3333, 0.6667, 0.1871], ["C", 0.3333, 0.1667, 0.1871], ["C", 0.5, 0.5, 0.1871], ["C", 0.6667, 0.8333, 0.1871], ["C", 0.5, 1.0, 0.1871], ["C", 0.6667, 0.3333, 0.1871], ["C", 0.8333, 0.6667, 0.1871], ["C", 0.8333, 0.1667, 0.1871], ["Si", 1.0, 0.5, 0.2304], ["Si", 0.1667, 0.8333, 0.2304], ["Si", 0.0, 0.0, 0.2304], ["Si", 0.1667, 0.3333, 0.2304], ["Si", 0.3333, 0.6667, 0.2304], ["Si", 0.3333, 0.1667, 0.2304], ["Si", 0.5, 0.5, 0.2304], ["Si", 0.6667, 0.8333, 0.2304], ["Si", 0.5, 1.0, 0.2304], ["Si", 0.6667, 0.3333, 0.2304], ["Si", 0.8333, 0.6667, 0.2304], ["Si", 0.8333, 0.1667, 0.2304], ["C", 0.1667, 0.6667, 0.2449], ["C", 0.3333, 0.0, 0.2449], ["C", 0.1667, 0.1667, 0.2449], ["C", 0.3333, 0.5, 0.2449], ["C", 0.5, 0.8333, 0.2449], ["C", 0.5, 0.3333, 0.2449], ["C", 0.6667, 0.6667, 0.2449], ["C", 0.8333, 0.0, 0.2449], ["C", 0.6667, 0.1667, 0.2449], ["C", 0.8333, 0.5, 0.2449], ["C", 0.0, 0.8333, 0.2449], ["C", 0.0, 0.3333, 0.2449], ["H", 0.1667, 0.6667, 0.2694], ["H", 0.3333, 0.0, 0.2694], ["H", 0.1667, 0.1667, 0.2694], ["H", 0.3333, 0.5, 0.2694], ["H", 0.5, 0.8333, 0.2694], ["H", 0.5, 0.3333, 0.2694], ["H", 0.6667, 0.6667, 0.2694], ["H", 0.8333, 0.0, 0.2694], ["H", 0.6667, 0.1667, 0.2694], ["H", 0.8333, 0.5, 0.2694], ["H", 0.0, 0.8333, 0.2694], ["H", 0.0, 0.3333, 0.2694], ["O", 0.0132, 0.0068, 0.9613], ["O", 0.7244, 0.1484, 0.8946], ["Zr", 0.1186, 0.9917, 0.8658], ["O", 0.6571, 0.3292, 0.6652], ["O", 0.8338, 0.2325, 0.7709], ["O", 0.1827, 0.865, 0.9639], ["Zr", 0.9992, 0.384, 0.8033], ["O", 0.2779, 0.2768, 0.9126], ["Zr", 0.8075, 0.5038, 0.9346], ["O", 0.1455, 0.3089, 0.6626], ["O", 0.3388, 0.6481, 0.6644], ["O", 0.4549, 0.5597, 0.8847], ["O", 0.0602, 0.2226, 0.7884], ["Zr", 0.8673, 0.8513, 0.6968], ["O", 0.6528, 0.3929, 0.8414], ["O", 0.7843, 0.9689, 0.7175], ["O", 0.5057, 0.0037, 0.665], ["O", 0.9046, 0.4801, 0.8978], ["N", 0.1447, 0.7993, 0.7776], ["N", 0.1529, 0.6983, 0.9164], ["O", 0.9904, 0.5053, 0.9619], ["O", 0.9471, 0.9156, 0.7732], ["O", 0.6784, 0.3508, 0.9636], ["Zr", 0.1776, 0.0043, 0.7581], ["Ti", 0.6413, 0.4392, 0.8022], ["O", 0.226, 0.0459, 0.8079], ["N", 0.8783, 0.4849, 0.784], ["N", 0.5971, 0.2488, 0.7828], ["O", 0.4992, 0.4952, 0.9601], ["O", 0.1767, 0.5435, 0.7859], ["Zr", 0.5011, 0.4477, 0.916], ["O", 0.6573, 0.6711, 0.7101], ["O", 0.7738, 0.6645, 0.8052], ["Ti", 0.1922, 0.0976, 0.9333], ["O", 0.6468, 0.8655, 0.8413], ["O", 0.4863, 0.9937, 0.9616], ["O", 0.7862, 0.1837, 0.8346], ["O", 0.9927, 0.9956, 0.664], ["O", 0.3193, 0.3881, 0.7111], ["Ti", 0.859, 0.2969, 0.6935], ["O", 0.1637, 0.815, 0.6645], ["O", 0.4336, 0.8799, 0.7852], ["O", 0.735, 0.9705, 0.7818], ["O", 0.2913, 0.2287, 0.7618], ["Zr", 0.4529, 0.1316, 0.6965], ["O", 0.2518, 0.2024, 0.8557], ["Zr", 0.7556, 0.3299, 0.8689], ["Zr", 0.4893, 0.7574, 0.8741], ["Zr", 0.1114, 0.6189, 0.873], ["O", 0.6678, 0.8458, 0.6652], ["Zr", 0.9258, 0.6879, 0.7705], ["O", 0.1853, 0.3866, 0.8363], ["O", 0.5146, 0.5067, 0.6654], ["O", 0.1593, 0.377, 0.9613], ["Ti", 0.4503, 0.4179, 0.7528], ["O", 0.4738, 0.0378, 0.8332], ["N", 0.6827, 0.854, 0.9592], ["N", 0.313, 0.1665, 0.6681], ["O", 0.0131, 0.2008, 0.8819], ["Ti", 0.7517, 0.3473, 0.7563], ["O", 0.268, 0.0088, 0.9078], ["O", 0.9387, 0.9711, 0.8423], ["O", 0.3124, 0.0035, 0.7267], ["O", 0.6239, 0.36, 0.9049], ["O", 0.1218, 0.8113, 0.8529], ["Zr", 0.3064, 0.6997, 0.7582], ["O", 0.4574, 0.8683, 0.9078], ["Zr", 0.817, 0.0586, 0.8672], ["O", 0.8563, 0.6844, 0.9637], ["O", 0.4185, 0.5865, 0.748], ["Zr", 0.6188, 0.0791, 0.8], ["Ti", 0.1591, 0.5325, 0.9394], ["O", 0.6699, 0.1528, 0.7122], ["Zr", 0.2843, 0.8813, 0.8173], ["N", 0.4609, 0.4295, 0.7967], ["Ti", 0.1922, 0.218, 0.6919], ["Zr", 0.2567, 0.2618, 0.8089], ["Zr", 0.8281, 0.8313, 0.9332], ["Ti", 0.2951, 0.8686, 0.9307], ["O", 0.8429, 0.4535, 0.7143], ["O", 0.3124, 0.7227, 0.8501], ["O", 0.1789, 0.4862, 0.8979], ["Zr", 0.4434, 0.6121, 0.6987], ["O", 0.0115, 0.9617, 0.905], ["O", 0.6734, 0.5054, 0.7536], ["O", 0.8189, 0.1585, 0.6631], ["O", 0.4867, 0.824, 0.7151], ["O", 0.9867, 0.4757, 0.6648], ["Ti", 0.1947, 0.3373, 0.8755], ["Zr", 0.9177, 0.1048, 0.7531], ["O", 0.5158, 0.3155, 0.7188], ["O", 0.3246, 0.1677, 0.9635], ["Zr", 0.6535, 0.0089, 0.9343], ["O", 0.9641, 0.7586, 0.7241], ["N", 0.8463, 0.6674, 0.6681], ["Zr", 0.6809, 0.4998, 0.6974], ["O", 0.9636, 0.4594, 0.8444], ["O", 0.3158, 0.6728, 0.9612], ["O", 0.0682, 0.0668, 0.723], ["O", 0.1823, 0.6477, 0.7214], ["Ti", 0.6324, 0.9661, 0.6953], ["O", 0.9692, 0.2661, 0.7181], ["Zr", 0.0435, 0.6585, 0.6939], ["O", 0.724, 0.6286, 0.9146], ["O", 0.7188, 0.8983, 0.9], ["O", 0.81, 0.1606, 0.9615], ["Zr", 0.7942, 0.8583, 0.8089]]}, "structure_after_r2scan": {"lattice_angstrom": [[9.228, 5.328, 0.0], [-9.228, 5.328, 0.0], [0.0, 0.0, 43.704]], "sites_fractional": [["Si", 0.9969, 0.4915, 0.6266], ["Si", 0.1662, 0.8286, 0.6274], ["Si", 0.9984, 0.9957, 0.6266], ["Si", 0.1628, 0.3261, 0.6259], ["Si", 0.3326, 0.6594, 0.6277], ["Si", 0.3284, 0.164, 0.6286], ["Si", 0.5013, 0.4972, 0.6275], ["Si", 0.6659, 0.8314, 0.627], ["Si", 0.4991, 0.9962, 0.6271], ["Si", 0.6636, 0.3288, 0.6272], ["Si", 0.8363, 0.6642, 0.6287], ["Si", 0.8299, 0.161, 0.6256], ["C", 0.1655, 0.6607, 0.6134], ["C", 0.3325, 0.9977, 0.6139], ["C", 0.1642, 0.1616, 0.6122], ["C", 0.3326, 0.4942, 0.613], ["C", 0.4982, 0.8294, 0.6132], ["C", 0.4978, 0.3296, 0.6133], ["C", 0.668, 0.6653, 0.6136], ["C", 0.8319, 0.9961, 0.6124], ["C", 0.6643, 0.1633, 0.6124], ["C", 0.8318, 0.4958, 0.6132], ["C", 0.0005, 0.8303, 0.6129], ["C", 0.9974, 0.328, 0.6121], ["Si", 0.1664, 0.6654, 0.5698], ["Si", 0.3331, 0.9999, 0.57], ["Si", 0.1665, 0.1656, 0.5693], ["Si", 0.3334, 0.4989, 0.5697], ["Si", 0.4996, 0.8326, 0.5697], ["Si", 0.4993, 0.3325, 0.5699], ["Si", 0.6672, 0.6666, 0.57], ["Si", 0.833, 0.9991, 0.5693], ["Si", 0.666, 0.1662, 0.5694], ["Si", 0.8329, 0.4995, 0.5698], ["Si", 1.0, 0.8326, 0.5697], ["Si", 0.9995, 0.3325, 0.5691], ["C", 0.1667, 0.5, 0.5552], ["C", 0.3333, 0.8333, 0.5552], ["C", 0.1667, 1.0, 0.5552], ["C", 0.3333, 0.3333, 0.5552], ["C", 0.5, 0.6667, 0.5552], ["C", 0.5, 0.1667, 0.5552], ["C", 0.6667, 0.5, 0.5552], ["C", 0.8333, 0.8333, 0.5552], ["C", 0.6667, 1.0, 0.5552], ["C", 0.8333, 0.3333, 0.5552], ["C", 0.0, 0.6667, 0.5552], ["C", 0.0, 0.1667, 0.5552], ["Si", 0.1667, 0.5, 0.5118], ["Si", 0.3333, 0.8333, 0.5118], ["Si", 0.1667, 1.0, 0.5118], ["Si", 0.3333, 0.3333, 0.5118], ["Si", 0.5, 0.6667, 0.5118], ["Si", 0.5, 0.1667, 0.5118], ["Si", 0.6667, 0.5, 0.5118], ["Si", 0.8333, 0.8333, 0.5118], ["Si", 0.6667, 1.0, 0.5118], ["Si", 0.8333, 0.3333, 0.5118], ["Si", 0.0, 0.6667, 0.5118], ["Si", 0.0, 0.1667, 0.5118], ["C", 0.1667, 0.6667, 0.4974], ["C", 0.3333, 0.0, 0.4974], ["C", 0.1667, 0.1667, 0.4974], ["C", 0.3333, 0.5, 0.4974], ["C", 0.5, 0.8333, 0.4974], ["C", 0.5, 0.3333, 0.4974], ["C", 0.6667, 0.6667, 0.4974], ["C", 0.8333, 0.0, 0.4974], ["C", 0.6667, 0.1667, 0.4974], ["C", 0.8333, 0.5, 0.4974], ["C", 0.0, 0.8333, 0.4974], ["C", 0.0, 0.3333, 0.4974], ["Si", 0.1667, 0.6667, 0.4542], ["Si", 0.3333, 0.0, 0.4542], ["Si", 0.1667, 0.1667, 0.4542], ["Si", 0.3333, 0.5, 0.4542], ["Si", 0.5, 0.8333, 0.4542], ["Si", 0.5, 0.3333, 0.4542], ["Si", 0.6667, 0.6667, 0.4542], ["Si", 0.8333, 0.0, 0.4542], ["Si", 0.6667, 0.1667, 0.4542], ["Si", 0.8333, 0.5, 0.4542], ["Si", 0.0, 0.8333, 0.4542], ["Si", 0.0, 0.3333, 0.4542], ["C", 1.0, 0.5, 0.4399], ["C", 0.1667, 0.8333, 0.4399], ["C", 0.0, 0.0, 0.4399], ["C", 0.1667, 0.3333, 0.4399], ["C", 0.3333, 0.6667, 0.4399], ["C", 0.3333, 0.1667, 0.4399], ["C", 0.5, 0.5, 0.4399], ["C", 0.6667, 0.8333, 0.4399], ["C", 0.5, 1.0, 0.4399], ["C", 0.6667, 0.3333, 0.4399], ["C", 0.8333, 0.6667, 0.4399], ["C", 0.8333, 0.1667, 0.4399], ["Si", 1.0, 0.5, 0.3966], ["Si", 0.1667, 0.8333, 0.3966], ["Si", 0.0, 0.0, 0.3966], ["Si", 0.1667, 0.3333, 0.3966], ["Si", 0.3333, 0.6667, 0.3966], ["Si", 0.3333, 0.1667, 0.3966], ["Si", 0.5, 0.5, 0.3966], ["Si", 0.6667, 0.8333, 0.3966], ["Si", 0.5, 1.0, 0.3966], ["Si", 0.6667, 0.3333, 0.3966], ["Si", 0.8333, 0.6667, 0.3966], ["Si", 0.8333, 0.1667, 0.3966], ["C", 0.1667, 0.6667, 0.3822], ["C", 0.3333, 0.0, 0.3822], ["C", 0.1667, 0.1667, 0.3822], ["C", 0.3333, 0.5, 0.3822], ["C", 0.5, 0.8333, 0.3822], ["C", 0.5, 0.3333, 0.3822], ["C", 0.6667, 0.6667, 0.3822], ["C", 0.8333, 0.0, 0.3822], ["C", 0.6667, 0.1667, 0.3822], ["C", 0.8333, 0.5, 0.3822], ["C", 0.0, 0.8333, 0.3822], ["C", 0.0, 0.3333, 0.3822], ["H", 0.1667, 0.6667, 0.3577], ["H", 0.3333, 0.0, 0.3577], ["H", 0.1667, 0.1667, 0.3577], ["H", 0.3333, 0.5, 0.3577], ["H", 0.5, 0.8333, 0.3577], ["H", 0.5, 0.3333, 0.3577], ["H", 0.6667, 0.6667, 0.3577], ["H", 0.8333, 0.0, 0.3577], ["H", 0.6667, 0.1667, 0.3577], ["H", 0.8333, 0.5, 0.3577], ["H", 0.0, 0.8333, 0.3577], ["H", 0.0, 0.3333, 0.3577], ["Si", 0.9977, 0.5019, 0.0008], ["Si", 0.1691, 0.8403, 0.0008], ["Si", 0.0034, 0.0056, 0.9998], ["Si", 0.1658, 0.3426, 0.9986], ["Si", 0.3332, 0.6707, 0.9997], ["Si", 0.3342, 0.1702, 0.0012], ["Si", 0.5005, 0.5013, 0.998], ["Si", 0.6705, 0.838, 0.9986], ["Si", 0.4981, 0.0021, 0.9999], ["Si", 0.6674, 0.3368, 0.0008], ["Si", 0.8384, 0.6722, 0.0015], ["Si", 0.8305, 0.1679, 0.999], ["C", 0.1661, 0.6697, 0.0141], ["C", 0.335, 0.0043, 0.0152], ["C", 0.1676, 0.1742, 0.0134], ["C", 0.3355, 0.5046, 0.0132], ["C", 0.501, 0.8359, 0.0134], ["C", 0.5006, 0.3367, 0.0142], ["C", 0.6674, 0.6686, 0.0132], ["C", 0.836, 0.0042, 0.0139], ["C", 0.6652, 0.1684, 0.0141], ["C", 0.8341, 0.5036, 0.0151], ["C", 0.0028, 0.8394, 0.0149], ["C", 0.9974, 0.3349, 0.0139], ["Si", 0.1665, 0.6671, 0.0575], ["Si", 0.334, 0.0008, 0.0579], ["Si", 0.1663, 0.1683, 0.0572], ["Si", 0.3339, 0.5007, 0.057], ["Si", 0.5002, 0.8334, 0.0571], ["Si", 0.5, 0.334, 0.0575], ["Si", 0.6662, 0.6668, 0.057], ["Si", 0.8339, 0.0007, 0.0571], ["Si", 0.6661, 0.1666, 0.0574], ["Si", 0.8336, 0.5005, 0.058], ["Si", 0.0005, 0.8345, 0.0579], ["Si", 0.9992, 0.333, 0.0573], ["C", 0.1667, 0.5, 0.0719], ["C", 0.3333, 0.8333, 0.0719], ["C", 0.1667, 1.0, 0.0719], ["C", 0.3333, 0.3333, 0.0719], ["C", 0.5, 0.6667, 0.0719], ["C", 0.5, 0.1667, 0.0719], ["C", 0.6667, 0.5, 0.0719], ["C", 0.8333, 0.8333, 0.0719], ["C", 0.6667, 1.0, 0.0719], ["C", 0.8333, 0.3333, 0.0719], ["C", 0.0, 0.6667, 0.0719], ["C", 0.0, 0.1667, 0.0719], ["Si", 0.1667, 0.5, 0.1152], ["Si", 0.3333, 0.8333, 0.1152], ["Si", 0.1667, 1.0, 0.1152], ["Si", 0.3333, 0.3333, 0.1152], ["Si", 0.5, 0.6667, 0.1152], ["Si", 0.5, 0.1667, 0.1152], ["Si", 0.6667, 0.5, 0.1152], ["Si", 0.8333, 0.8333, 0.1152], ["Si", 0.6667, 1.0, 0.1152], ["Si", 0.8333, 0.3333, 0.1152], ["Si", 0.0, 0.6667, 0.1152], ["Si", 0.0, 0.1667, 0.1152], ["C", 0.1667, 0.6667, 0.1297], ["C", 0.3333, 0.0, 0.1297], ["C", 0.1667, 0.1667, 0.1297], ["C", 0.3333, 0.5, 0.1297], ["C", 0.5, 0.8333, 0.1297], ["C", 0.5, 0.3333, 0.1297], ["C", 0.6667, 0.6667, 0.1297], ["C", 0.8333, 0.0, 0.1297], ["C", 0.6667, 0.1667, 0.1297], ["C", 0.8333, 0.5, 0.1297], ["C", 0.0, 0.8333, 0.1297], ["C", 0.0, 0.3333, 0.1297], ["Si", 0.1667, 0.6667, 0.1728], ["Si", 0.3333, 0.0, 0.1728], ["Si", 0.1667, 0.1667, 0.1728], ["Si", 0.3333, 0.5, 0.1728], ["Si", 0.5, 0.8333, 0.1728], ["Si", 0.5, 0.3333, 0.1728], ["Si", 0.6667, 0.6667, 0.1728], ["Si", 0.8333, 0.0, 0.1728], ["Si", 0.6667, 0.1667, 0.1728], ["Si", 0.8333, 0.5, 0.1728], ["Si", 0.0, 0.8333, 0.1728], ["Si", 0.0, 0.3333, 0.1728], ["C", 1.0, 0.5, 0.1871], ["C", 0.1667, 0.8333, 0.1871], ["C", 0.0, 0.0, 0.1871], ["C", 0.1667, 0.3333, 0.1871], ["C", 0.3333, 0.6667, 0.1871], ["C", 0.3333, 0.1667, 0.1871], ["C", 0.5, 0.5, 0.1871], ["C", 0.6667, 0.8333, 0.1871], ["C", 0.5, 1.0, 0.1871], ["C", 0.6667, 0.3333, 0.1871], ["C", 0.8333, 0.6667, 0.1871], ["C", 0.8333, 0.1667, 0.1871], ["Si", 1.0, 0.5, 0.2304], ["Si", 0.1667, 0.8333, 0.2304], ["Si", 0.0, 0.0, 0.2304], ["Si", 0.1667, 0.3333, 0.2304], ["Si", 0.3333, 0.6667, 0.2304], ["Si", 0.3333, 0.1667, 0.2304], ["Si", 0.5, 0.5, 0.2304], ["Si", 0.6667, 0.8333, 0.2304], ["Si", 0.5, 1.0, 0.2304], ["Si", 0.6667, 0.3333, 0.2304], ["Si", 0.8333, 0.6667, 0.2304], ["Si", 0.8333, 0.1667, 0.2304], ["C", 0.1667, 0.6667, 0.2449], ["C", 0.3333, 0.0, 0.2449], ["C", 0.1667, 0.1667, 0.2449], ["C", 0.3333, 0.5, 0.2449], ["C", 0.5, 0.8333, 0.2449], ["C", 0.5, 0.3333, 0.2449], ["C", 0.6667, 0.6667, 0.2449], ["C", 0.8333, 0.0, 0.2449], ["C", 0.6667, 0.1667, 0.2449], ["C", 0.8333, 0.5, 0.2449], ["C", 0.0, 0.8333, 0.2449], ["C", 0.0, 0.3333, 0.2449], ["H", 0.1667, 0.6667, 0.2694], ["H", 0.3333, 0.0, 0.2694], ["H", 0.1667, 0.1667, 0.2694], ["H", 0.3333, 0.5, 0.2694], ["H", 0.5, 0.8333, 0.2694], ["H", 0.5, 0.3333, 0.2694], ["H", 0.6667, 0.6667, 0.2694], ["H", 0.8333, 0.0, 0.2694], ["H", 0.6667, 0.1667, 0.2694], ["H", 0.8333, 0.5, 0.2694], ["H", 0.0, 0.8333, 0.2694], ["H", 0.0, 0.3333, 0.2694], ["O", 0.0141, 0.0033, 0.9616], ["O", 0.7281, 0.1409, 0.8946], ["Zr", 0.1233, 0.9861, 0.8658], ["O", 0.6579, 0.3252, 0.6652], ["O", 0.8378, 0.2272, 0.7712], ["O", 0.1836, 0.8613, 0.9638], ["Zr", 0.0066, 0.3797, 0.8035], ["O", 0.278, 0.2673, 0.913], ["Zr", 0.8118, 0.4988, 0.9345], ["O", 0.1462, 0.3066, 0.6631], ["O", 0.3392, 0.6459, 0.6646], ["O", 0.4561, 0.5504, 0.8856], ["O", 0.0663, 0.2196, 0.7883], ["Zr", 0.8684, 0.847, 0.6964], ["O", 0.6592, 0.3892, 0.8416], ["O", 0.7875, 0.9657, 0.7177], ["O", 0.5072, 0.0004, 0.6651], ["O", 0.9094, 0.4716, 0.898], ["N", 0.1509, 0.796, 0.7775], ["N", 0.1538, 0.6912, 0.9165], ["O", 0.9915, 0.5015, 0.9623], ["O", 0.9534, 0.9121, 0.7737], ["O", 0.678, 0.3509, 0.9637], ["Zr", 0.1836, 0.0014, 0.758], ["Ti", 0.6472, 0.4347, 0.8024], ["O", 0.2346, 0.0422, 0.8082], ["N", 0.8858, 0.4801, 0.7835], ["N", 0.6025, 0.2444, 0.783], ["O", 0.4969, 0.4914, 0.9604], ["O", 0.1834, 0.5435, 0.7872], ["Zr", 0.5037, 0.4388, 0.9167], ["O", 0.658, 0.6649, 0.7107], ["O", 0.7835, 0.6595, 0.8056], ["Ti", 0.1939, 0.0885, 0.9335], ["O", 0.6524, 0.8579, 0.842], ["O", 0.4898, 0.9911, 0.9618], ["O", 0.7913, 0.1763, 0.8348], ["O", 0.9929, 0.9921, 0.6642], ["O", 0.3222, 0.3849, 0.7111], ["Ti", 0.8619, 0.295, 0.6932], ["O", 0.1642, 0.8141, 0.6647], ["O", 0.4387, 0.8758, 0.7851], ["O", 0.7424, 0.9671, 0.7826], ["O", 0.2983, 0.2258, 0.7623], ["Zr", 0.4584, 0.1299, 0.6961], ["O", 0.2569, 0.1972, 0.8559], ["Zr", 0.7593, 0.323, 0.8689], ["Zr", 0.4933, 0.7492, 0.8745], ["Zr", 0.1152, 0.612, 0.8726], ["O", 0.6689, 0.8414, 0.6654], ["Zr", 0.9309, 0.6824, 0.7704], ["O", 0.1889, 0.3798, 0.8366], ["O", 0.5149, 0.5042, 0.6652], ["O", 0.1608, 0.3738, 0.9617], ["Ti", 0.4561, 0.4167, 0.7531], ["O", 0.4808, 0.0305, 0.8336], ["N", 0.6864, 0.8518, 0.9595], ["N", 0.3163, 0.1651, 0.6684], ["O", 0.0168, 0.1939, 0.8822], ["Ti", 0.7573, 0.3416, 0.7564], ["O", 0.2726, 0.0025, 0.9084], ["O", 0.944, 0.9648, 0.8425], ["O", 0.3208, 0.0034, 0.727], ["O", 0.6294, 0.3538, 0.9049], ["O", 0.1282, 0.8066, 0.8532], ["Zr", 0.3085, 0.6957, 0.758], ["O", 0.4598, 0.859, 0.9085], ["Zr", 0.8207, 0.0506, 0.8672], ["O", 0.8574, 0.6801, 0.9638], ["O", 0.4187, 0.5807, 0.7482], ["Zr", 0.6241, 0.0727, 0.7999], ["Ti", 0.1604, 0.5268, 0.9393], ["O", 0.6726, 0.1505, 0.7123], ["Zr", 0.2904, 0.877, 0.8174], ["N", 0.4672, 0.4263, 0.7971], ["Ti", 0.1959, 0.2159, 0.6916], ["Zr", 0.2621, 0.257, 0.8091], ["Zr", 0.8301, 0.8254, 0.9333], ["Ti", 0.2971, 0.86, 0.931], ["O", 0.8445, 0.4514, 0.7142], ["O", 0.3174, 0.7158, 0.8508], ["O", 0.1818, 0.4797, 0.8982], ["Zr", 0.4447, 0.6085, 0.6983], ["O", 0.0146, 0.952, 0.9052], ["O", 0.6761, 0.4993, 0.7548], ["O", 0.82, 0.1547, 0.6633], ["O", 0.4912, 0.8206, 0.7154], ["O", 0.9889, 0.4745, 0.6649], ["Ti", 0.1982, 0.3302, 0.8759], ["Zr", 0.9224, 0.1, 0.7533], ["O", 0.5189, 0.3139, 0.7187], ["O", 0.3264, 0.1644, 0.9637], ["Zr", 0.6558, 0.005, 0.9345], ["O", 0.9679, 0.7573, 0.7239], ["N", 0.8473, 0.6643, 0.6682], ["Zr", 0.6816, 0.4958, 0.6965], ["O", 0.9668, 0.454, 0.8443], ["O", 0.3153, 0.6706, 0.9614], ["O", 0.0744, 0.0671, 0.7234], ["O", 0.1823, 0.6408, 0.7215], ["Ti", 0.636, 0.963, 0.6951], ["O", 0.9698, 0.265, 0.7185], ["Zr", 0.0471, 0.6567, 0.6936], ["O", 0.725, 0.6208, 0.9152], ["O", 0.723, 0.8928, 0.9006], ["O", 0.8101, 0.1577, 0.9618], ["Zr", 0.7991, 0.8511, 0.8091]]}, "definitions": "The barrier for holes is the channel's valence edge less the insulator's, and that for electrons is the insulator's conduction edge less the channel's. By our own rule, the glass's valence edge passes over one filled level for every 20 anions, which in oxides usually puts it 0.2 to 0.7 eV under the highest, and with nitrogen can put it further. Its conduction edge passes over up to as many empty levels that are spread over fewer than ten atoms.", "run_times": ["r²SCAN and HSE06 on the channel's crystal (8 atoms): 8 s on 16 vCPUs (Intel Xeon).", "melt, quench and vibrations of the glass with PET-MAD, 6 runs (99 atoms): 1,753 to 3,005 s each on 4 vCPUs (AMD EPYC).", "r²SCAN relaxation of the glass in the DFT code, 6 runs (99 atoms): 328 to 1,678 s each on 16 vCPUs (Intel Xeon).", "levels of the glass in the DFT code, once with HSE06 and twice with dielectric-dependent PBE0, 6 runs (99 atoms): 212 to 726 s each on 16 vCPUs (AMD EPYC, Intel Xeon).", "melt and quench of the insulator on the channel with PET-MAD, 10 runs (275 atoms): 1,166 to 2,054 s each on 16 vCPUs (AMD EPYC, Intel Xeon).", "r²SCAN relaxation of the stack in the DFT code, 10 runs (371 atoms): 227 to 469 s each on 16 vCPUs (AMD EPYC, Intel Xeon)."]}